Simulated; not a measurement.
{"defect": "C in place of Si", "passivant": "H", "place": "2.6 Å into the Si₀.₅Ge₀.₅ from interface 1, strained Si₀.₅Ge₀.₅(001) under SiO₂", "stack": "SiO₂ on strained Si₀.₅Ge₀.₅(001)", "series": ["H beside an impurity on one Si site of Si₀.₅Ge₀.₅ (at Si96) in a stack of SiO₂ on strained Si₀.₅Ge₀.₅(001), by the impurity"], "model": "The clean cell has 208 atoms and is 10.9 × 10.9 Å in the plane. It repeats 18 Å of Si₀.₅Ge₀.₅ and 12 Å of amorphous SiO₂, with no vacuum. In the plane the Si₀.₅Ge₀.₅ has r²SCAN's lattice constant of Si (a = 5.444 Å). The alloy is ordered, but its atoms that bond to the film's anions are all Si, and so are those that bear H. Its band edges are those of a 16-atom cell, which in r²SCAN lay within 0.06 eV (about 10% of the gap) of the mean of six random 64-atom ones. The film is one small, fully bonded network of about 2.2 g/cm³, which stands in for the glass. The channel's atoms with one, two and three bonds to O number 2, 5 and 2 at interface 1, and 2, 5 and 0 at interface 2. The cell has the bonds of a model of SiO₂ on Si(001). That is one of 48 networks that were annealed by switching bonds under a model of springs, with six H atoms on chosen sorts of site. The learned potential PET-MAD relaxed the lowest, and r²SCAN chose among eight for a low energy, a clean gap, a small field in the channel and a usual density. The cell was aged until 47 anneals and pushes with PET-MAD proposed nothing that r²SCAN put 0.01 eV lower. r²SCAN then relaxed its atoms and its period. A real interface has many local structures, and this is only one. The disorder of so small a cell leaves a built-in field of about 0.5 V/nm in the film, in HSE06, which shifts its levels with depth.", "method": "Plane-wave PAW DFT in our DFT code, with waves that fade out about a cutoff of 510 eV and end at 561, the one k-point (¼, ¼, ¼) and 0.01 eV of Gaussian smearing. The meta-GGA r²SCAN and the screened hybrid HSE06 each relaxed all the atoms, at a fixed lattice. The learned potential PET-MAD, which knows no charge, relaxed 54 starts of the bare defect and 138 with the passivant, and proposed their forms. Rough neutral single points, and then the relaxed states' orbitals, suggested which charges could be stable with the Fermi level between about -0.2 and 1.2 eV on HSE06's scale below. No charge past ±4 was tried, nor past ±2 in a cell that differs from the clean one only by an O atom or an added H. r²SCAN relaxed the likeliest forms, and any that were built by rule, with the charge 0, −1 or −2 when bare and +1, 0, −1 or −3 with the passivant. In each charge that the bare defect or the passivated one held, it also relaxed any new form among the lowest two that another learned potential found from those forms and 32 or more distortions. For the bare and the passivated defect that search had two rounds, whose starts and forms are counted together, repeats included. The second had more and other distortions, and handed up to twice as many forms to r²SCAN. HSE06 relaxed the lowest of them, and further starts. Each charge's lowest state was then solved again with a free spin and a search for lower electronic states. A charge counts only if it stays at the defect, and its periodic images are removed by this study's own solution of Komsa and Pasquarello's model for layered dielectrics. The single points are only of the charges that HSE06 holds. So small a cell can't show a shallow level. A layer's band edges are calculated apart, in the same functional on a k-mesh, and lined up by the potential at its inner atoms. They are the bulk material's, and lack a thin layer's confinement, though a monolayer's are those of the lone sheet. A crystal's have r²SCAN's shift from spin–orbit coupling, which nothing else has, and a glass's lie in the tails of its bands. No energy has vibrations or temperature.", "known_errors": "Against 10 measured activation energies of H₂'s reaction with dangling bonds and of the H's loss, with zero-point terms, HSE06 was 0.35 eV off on average (16% of their size). That missed our marks, but beat predicting no change between like cases. The others' mean misses were: HISS 0.36 eV (17%), r²SCAN 0.39 eV (18%). At the Si and Ge of a channel, its barriers counted from H₂ in the gas were on average 0.33 eV too low (21%), and its energies to free an H atom 0.48 eV too high (18%). Some of the measured barriers count from H₂ dissolved in the oxide, which could move that first error by 0.1 eV (6%) either way. Those are all in Si, SiGe, SiC or SiO₂, and no other material's, passivant's or step's energy was checked. r²SCAN's anharmonic X–H stretches were on average 2.6% from 12 measured ones, some of them on free surfaces. That failed our check, as it did no better between like cases than predicting no change. Against 10 measured levels of dangling bonds at Si and SiC under SiO₂, HSE06 was 0.58 eV off on average (28% of the gap). That failed our check, as it did no better between like cases than predicting no change. On Si its +1/0 levels were on average 0.31 eV too low (28%), and its 0/−1 levels 0.13 eV too high (12%). On SiC those of a C adatom over a second-layer C, which may not be the measured centre, were 2.01 eV too high (62%). Against 46 measured levels of main-group defects in bulk crystals, placed in the middle of such stacks' channels, HSE06 gave a value for 43, and was 0.13 eV off on average (7% of the gap). That missed our marks, but beat predicting no change between like cases. Against 24 measured levels of transition metals placed likewise, HSE06 was 0.18 eV off on average (13% of the gap). That passed our check. Against 9 measured levels in insulators, which are less surely assigned, HSE06 gave a value for 7, and was 0.54 eV off on average (8% of the insulator's calculated gap), mostly too low. That missed our marks, but beat predicting no change between like cases. Against 36 measured valence offsets at insulators, HSE06 was 0.73 eV off on average (36% of their size), mostly too low. That missed our marks, but beat predicting no change between like cases. HSE06's isotropic hyperfine couplings were a median of 22% from 9 measured ones. That missed our marks, but beat predicting no change between like cases. This stack's HSE06 barrier for electrons from Si₀.₅Ge₀.₅ into amorphous SiO₂, as a mean over its interfaces, is 0.70 eV (23%) under one laboratory's measurement. A 4×4 k-mesh moved r²SCAN's formation energies of seven defects by up to 0.03 eV (about 1%) in a stack on Si that is 12 Å wide, and a Si vacancy's by 0.18 eV (about 5%) in one of 11 Å. The search for forms had one round unless the method says two, and it can miss a lower one, above all in a glass. After one round, a harder search put some charge over 0.1 eV lower in r²SCAN in 18 of 70 random defects, by 0.55 eV on average (19% of those formation energies) and up to 1.3. After two, a third round did so in 8 of 50 others, by 0.47 eV on average (23% of those formation energies) and up to 1.0. A state with fewer than two unpaired electrons had our DFT code's light search for lower electronic states, and its standard one lowered none of 180 such states. In 139 defects, VASP's r²SCAN levels on the same structures differed by 0.02 eV on average (0.8% of the first layer's HSE06 gap). In 73 cases drawn at random, a wider search from another seed found a passivated form over 0.1 eV lower in r²SCAN for 21, by up to 3.44 eV (74% of its binding energy). In 69 cases, VASP's r²SCAN binding energy on the same structures differed by 0.03 eV on average (0.5%).", "notes": ["The lone interstitial: In HSE06's charge +1 it brings the new bonds Si55–H209 and Ge61–H209. In HSE06's charge −1 it brings the new bond Si55–H209.", "Bare: Other charges were tried only in r²SCAN, which gave none that HSE06 took up. This cell can't show a shallow level.", "With the passivant: At a level outside the gap of Si₀.₅Ge₀.₅, one of the two charges would in time give its carrier to those bands. It stays at the defect here, since this thin cell's gap is wider or its own atoms hold it."], "conventions": "Edges, levels and orbitals count from each functional's own valence edge of Si₀.₅Ge₀.₅, where that layer comes nearest to the bare defect, though a lone interstitial inside that layer counts from the edge at its own place. A built-in field makes that edge vary with depth, which moves any energy that changes the charge. A binding energy is what it takes to remove the passivant, and a reaction energy is negative where passivation gives energy off. An energy at an edge or at mid-gap has the Fermi level there in Si₀.₅Ge₀.₅, and each defect in its lowest held charge. Atoms keep their numbers in the clean stack, added ones follow those, and z runs across the layers. Each near atom is at its periodic image nearest the defect, so a bond may cross the cell's edge. An IAO charge is an atom's charge in our DFT code's intrinsic atomic orbitals.", "band_edges_eV": {"HSE06": {"Si₀.₅Ge₀.₅": {"valence": 0.0, "conduction": 0.74}, "amorphous SiO₂": {"valence": -3.98, "conduction": 3.49}}, "HISS": {"Si₀.₅Ge₀.₅": {"valence": 0.0, "conduction": 0.98}, "amorphous SiO₂": {"valence": -4.52, "conduction": 4.02}}, "TASK": {"Si₀.₅Ge₀.₅": {"valence": 0.0, "conduction": 0.72}, "amorphous SiO₂": {"valence": -3.8, "conduction": 4.7}}, "r²SCAN": {"Si₀.₅Ge₀.₅": {"valence": 0.0, "conduction": 0.42}, "amorphous SiO₂": {"valence": -3.37, "conduction": 2.99}}, "G₀W₀ from HSE06, in the bulk crystal, on HSE06's scale, with no like correction to the defect's levels": {"known_error": "G₀W₀'s edges aren't shown to be better than the hybrids'. It has no vertex terms or vibrations, its gap of Si is 1.41 eV, or 26% over the 1.12 measured at room temperature, and a start from r²SCAN made seven crystals' gaps 6 to 15% narrower.", "Si₀.₅Ge₀.₅": {"valence": -0.55, "conduction": 0.43}}}, "binding_energy_eV": {"against a free H atom": {"with both in charge 0": {"HSE06": 2.27, "HISS": 2.41, "r²SCAN": 2.39}, "at the valence edge": {"HSE06": 2.27, "HISS": 2.41, "r²SCAN": 2.39}, "at mid-gap": {"HSE06": 2.27, "HISS": 2.41, "r²SCAN": 2.39}, "at the conduction edge": {"HSE06": 2.59, "HISS": 2.7, "r²SCAN": 2.6}}, "against interstitial H, as found at one place 8.4 Å into the Si₀.₅Ge₀.₅": {"at the valence edge, where HSE06 gives that the charge +1": {"HSE06": 1.34, "r²SCAN": 1.55}, "at mid-gap, where HSE06 gives that the charge −1": {"HSE06": 1.44, "r²SCAN": 1.42}, "at the conduction edge, where HSE06 gives that the charge −1": {"HSE06": 1.39, "r²SCAN": 1.42}}}, "reaction_energy_at_mid-gap_eV": {"exchanging atoms with H₂ molecules": {"HSE06": -0.01, "HISS": -0.15, "r²SCAN": -0.06}}, "effect on the gap of Si₀.₅Ge₀.₅": {"bare, it is neutral across the gap; with the passivant, it has a deep level in the gap": ["HSE06", "HISS", "TASK", "r²SCAN"]}, "lowest_held_charges_as_the_Fermi_level_rises_through_that_gap": {"bare": {"HSE06": ["0"], "HISS": ["0"], "TASK": ["0"], "r²SCAN": ["0"]}, "passivated": {"HSE06": ["0", "−1"], "HISS": ["0", "−1"], "TASK": ["0", "−1"], "r²SCAN": ["0", "−1"]}}, "charge_transition_levels_eV": {"bare": "No deep level was found.", "passivated": {"+1/0": {"HSE06": -0.14, "HISS": -0.06, "TASK": -0.36, "r²SCAN": -0.31}, "0/−1": {"HSE06": 0.42, "HISS": 0.7, "TASK": 0.3, "r²SCAN": 0.21}}}, "agreement_of_the_functionals": {"spread_of_the_binding_energy_at_mid-gap": "0.14 eV, or 6% of HSE06's binding energy", "all_give_the_reaction_with_the_elements_one_sign": true}, "bare_at_mid-gap_in_HSE06": [{"charge": "0", "net_spin_moment_mu_B": 0, "atoms": [{"atom": "C209", "bonds_angstrom": {"Si104": 1.876, "Si87": 1.995, "Si89": 1.995, "Ge88": 2.13}, "bond_angles_degrees": [103.2, 105.0, 110.4, 110.5, 111.2, 116.4], "iao_charge": -0.91}, {"atom": "Si89", "bonds_angstrom": {"O107": 1.651, "C209": 1.995, "Si83": 2.335, "Ge86": 2.361}, "bond_angles_degrees": [101.7, 108.0, 108.1, 110.6, 112.9, 115.5], "iao_charge": 0.82, "iao_charge_in_the_clean_stack": 0.49}, {"atom": "Si104", "bonds_angstrom": {"O196": 1.638, "O144": 1.663, "C209": 1.876, "Ge103": 2.434}, "bond_angles_degrees": [102.1, 105.8, 107.1, 112.6, 113.0, 116.1], "iao_charge": 1.28, "iao_charge_in_the_clean_stack": 1.02}], "new_bonds_angstrom": {"Si87–C209": 1.99, "Ge88–C209": 2.13, "Si89–C209": 2.0, "Ge103–Si104": 2.43, "Si104–C209": 1.88}, "broken_bonds_angstrom": {"Si89–Si104": 3.03}, "largest_move_of_a_host_atom_angstrom": {"within 5 Å": 1.38, "beyond": 1.03}, "included_correction_for_periodic_images_eV": 0.0}], "passivated_in_HSE06": [{"charge": "+1", "net_spin_moment_mu_B": 0, "atoms": [{"atom": "C209", "bonds_angstrom": {"H210": 1.098, "Si104": 1.862, "Si89": 1.936, "Si87": 1.971}, "bond_angles_degrees": [105.3, 107.4, 107.5, 108.9, 110.1, 117.0], "iao_charge": -0.94}, {"atom": "H210", "bonds_angstrom": {"C209": 1.098}, "iao_charge": 0.16}, {"atom": "Si89", "bonds_angstrom": {"O107": 1.639, "C209": 1.936, "Ge86": 2.337, "Si83": 2.354}, "bond_angles_degrees": [104.4, 106.7, 107.2, 112.3, 112.8, 113.4], "iao_charge": 0.85, "iao_charge_in_the_clean_stack": 0.49}, {"atom": "Si104", "bonds_angstrom": {"O196": 1.632, "O144": 1.649, "C209": 1.862, "Ge103": 2.447}, "bond_angles_degrees": [101.7, 104.2, 107.7, 112.5, 113.3, 117.7], "iao_charge": 1.31, "iao_charge_in_the_clean_stack": 1.02}], "new_bonds_angstrom": {"Si87–C209": 1.97, "Si89–C209": 1.94, "Ge103–Si104": 2.45, "Si104–C209": 1.86, "C209–H210": 1.1}, "broken_bonds_angstrom": {"Si89–Si104": 3.09}, "largest_move_of_a_host_atom_angstrom": {"within 5 Å": 1.31, "beyond": 0.91}, "localised_orbitals": [{"eV": 0.06, "spin": "both", "filling": 0.0, "share_on_the_near_atoms": 0.61, "largest_shares": {"Ge88": 0.32, "H210": 0.09, "Si81": 0.05}}], "included_correction_for_periodic_images_eV": 0.02}, {"charge": "0", "net_spin_moment_mu_B": 1, "atoms": [{"atom": "C209", "bonds_angstrom": {"H210": 1.106, "Si104": 1.85, "Si89": 1.923, "Si87": 1.954}, "bond_angles_degrees": [104.0, 105.0, 107.5, 110.0, 110.8, 118.4], "iao_charge": -0.96}, {"atom": "H210", "bonds_angstrom": {"C209": 1.106}, "iao_charge": 0.17}, {"atom": "Ge88", "bonds_angstrom": {"Si80": 2.331, "Ge91": 2.4, "Ge75": 2.425}, "bond_angles_degrees": [109.9, 115.2, 115.6], "iao_charge": -0.07, "iao_charge_in_the_clean_stack": -0.03}, {"atom": "Si89", "bonds_angstrom": {"O107": 1.642, "C209": 1.923, "Ge86": 2.335, "Si83": 2.351}, "bond_angles_degrees": [103.5, 107.0, 108.2, 111.8, 112.5, 113.7], "iao_charge": 0.84, "iao_charge_in_the_clean_stack": 0.49}, {"atom": "Si104", "bonds_angstrom": {"O196": 1.637, "O144": 1.65, "C209": 1.85, "Ge103": 2.453}, "bond_angles_degrees": [101.4, 104.7, 107.4, 112.4, 113.9, 117.4], "iao_charge": 1.31, "iao_charge_in_the_clean_stack": 1.02}], "new_bonds_angstrom": {"Si87–C209": 1.95, "Si89–C209": 1.92, "Ge103–Si104": 2.45, "Si104–C209": 1.85, "C209–H210": 1.11}, "broken_bonds_angstrom": {"Si89–Si104": 3.09}, "largest_move_of_a_host_atom_angstrom": {"within 5 Å": 1.29, "beyond": 0.89}, "hirshfeld_spins": {"Ge88": 0.45}, "hyperfine_couplings_MHz": [{"atom": "Ge88", "isotope": "Ge-73", "isotropic": -91.8, "principal_values": [-144.5, -65.7, -65.3]}, {"atom": "C209", "isotope": "C-13", "isotropic": 60.1, "principal_values": [53.9, 54.1, 72.5]}, {"atom": "Si81", "isotope": "Si-29", "isotropic": -30.6, "principal_values": [-42.7, -25.1, -24.0]}, {"atom": "H210", "isotope": "H-1", "isotropic": -22.5, "principal_values": [-38.9, -38.4, 9.6]}], "localised_orbitals": [{"eV": 0.77, "spin": "down", "filling": 0.0, "share_on_the_near_atoms": 0.61, "largest_shares": {"Ge88": 0.28, "H210": 0.09, "Si80": 0.06, "Si81": 0.04}}], "included_correction_for_periodic_images_eV": 0.0, "near_atoms_angstrom": {"C209": [-0.15, 0.51, 0.16], "H210": [0.15, -0.51, -0.16], "Si104": [-0.57, 0.31, 1.95], "Si89": [1.38, 1.65, -0.03], "Si87": [-1.75, 0.91, -0.89], "Ge88": [0.76, -2.34, -1.12], "O196": [0.7, -0.15, 2.88], "O144": [-1.02, 1.81, 2.45], "O107": [1.88, 2.25, 1.41], "Ge75": [1.97, -0.76, -2.5], "Si83": [3.22, 0.6, -1.06], "Si78": [-0.77, 2.1, -2.63], "Ge103": [-2.14, -1.53, 2.34], "Ge86": [0.57, 3.45, -1.28], "Si72": [0.58, 0.63, -3.86], "Ge93": [-3.45, 1.97, 0.49], "Si101": [-1.87, 3.09, 1.84], "Ge91": [2.1, -3.64, 0.4], "Si80": [-0.72, -3.58, -2.43]}}, {"charge": "−1", "net_spin_moment_mu_B": 0, "atoms": [{"atom": "C209", "bonds_angstrom": {"H210": 1.111, "Si104": 1.837, "Si89": 1.902, "Si87": 1.933}, "bond_angles_degrees": [101.2, 101.6, 106.9, 111.9, 111.9, 120.8], "iao_charge": -1.0}, {"atom": "H210", "bonds_angstrom": {"C209": 1.111}, "iao_charge": 0.18}, {"atom": "Si89", "bonds_angstrom": {"O107": 1.643, "C209": 1.902, "Ge86": 2.331, "Si83": 2.354}, "bond_angles_degrees": [101.8, 108.1, 108.9, 111.2, 112.6, 114.0], "iao_charge": 0.84, "iao_charge_in_the_clean_stack": 0.49}, {"atom": "Si104", "bonds_angstrom": {"O196": 1.641, "O144": 1.652, "C209": 1.837, "Ge103": 2.462}, "bond_angles_degrees": [100.9, 104.8, 107.2, 112.7, 114.6, 117.0], "iao_charge": 1.31, "iao_charge_in_the_clean_stack": 1.02}], "new_bonds_angstrom": {"Si87–C209": 1.93, "Si89–C209": 1.9, "Ge103–Si104": 2.46, "Si104–C209": 1.84, "C209–H210": 1.11}, "broken_bonds_angstrom": {"Si89–Si104": 3.1}, "largest_move_of_a_host_atom_angstrom": {"within 5 Å": 1.25, "beyond": 0.85}, "included_correction_for_periodic_images_eV": 0.02}], "hydrogen's_vibrations_in_r²SCAN": {"charge": "0", "stretches_with_only_that_bond's_atoms_moving_per_cm": [{"bond": "C209–H210", "length_angstrom": 1.11, "with_H": {"harmonic": 2706, "anharmonic_fundamental": 2430}, "with_D": {"harmonic": 1987, "anharmonic_fundamental": 1842}}], "harmonic_modes_of_its_H_with_all_other_atoms_held_per_cm": [863, 906, 2612], "their_zero_point_energy_eV": {"H": 0.272, "D": 0.192}}, "higher_forms_with_the_passivant": {"charge +1": {"HSE06": [{"eV_higher": 0.16, "net_spin_moment_mu_B": 0, "new_bonds_angstrom": {"Si87–C209": 1.95, "Ge103–C209": 2.05, "Si104–C209": 1.87, "C209–H210": 1.1}}], "r²SCAN": [{"eV_higher": 0.16, "net_spin_moment_mu_B": 0, "new_bonds_angstrom": {"Si87–C209": 1.95, "Ge103–C209": 2.06, "Si104–C209": 1.87, "C209–H210": 1.1}}, {"eV_higher": 0.6, "net_spin_moment_mu_B": 0, "new_bonds_angstrom": {"Si87–C209": 1.95, "Ge88–C209": 2.07, "Ge103–Si104": 2.4, "Si104–C209": 1.88, "C209–H210": 1.12}, "broken_bonds_angstrom": {"Si89–Si104": 3.87}}, {"eV_higher": 0.74, "net_spin_moment_mu_B": 0, "new_bonds_angstrom": {"Si87–C209": 1.94, "Ge88–C209": 2.08, "Si104–C209": 1.9, "C209–H210": 1.12}}, {"eV_higher": 0.9, "net_spin_moment_mu_B": 0, "new_bonds_angstrom": {"Si87–C209": 2.01, "Ge88–C209": 2.16, "Si89–C209": 1.96, "Ge103–Si104": 2.42, "Si104–C209": 1.88, "O107–H210": 0.98}, "broken_bonds_angstrom": {"Si89–Si104": 3.06}}, {"eV_higher": 1.01, "net_spin_moment_mu_B": 0, "new_bonds_angstrom": {"Si87–C209": 2.0, "Ge88–C209": 2.19, "Si89–C209": 1.99, "Ge103–Si104": 2.41, "Si104–C209": 1.84, "O144–H210": 0.98}, "broken_bonds_angstrom": {"Si89–Si104": 3.09}}, {"eV_higher": 1.18, "net_spin_moment_mu_B": 0, "new_bonds_angstrom": {"Si87–C209": 2.02, "Ge88–C209": 2.17, "Si89–C209": 1.99, "Ge103–Si104": 2.42, "Si104–C209": 1.85, "O196–H210": 1.0}, "broken_bonds_angstrom": {"Si89–Si104": 3.06}}, {"eV_higher": 1.24, "net_spin_moment_mu_B": 0, "new_bonds_angstrom": {"Si87–C209": 1.96, "Ge88–C209": 2.07, "Ge103–C209": 2.09, "Si104–O197": 1.86, "C209–H210": 1.1}}, {"eV_higher": 1.47, "net_spin_moment_mu_B": 0, "new_bonds_angstrom": {"Si83–H210": 1.61, "Si87–C209": 1.98, "Ge88–C209": 2.14, "Si89–H210": 1.55, "Ge103–C209": 2.13, "Si104–C209": 1.88}, "broken_bonds_angstrom": {"Si83–Si89": 2.85}}]}, "charge 0": {"HSE06": [{"eV_higher": 0.18, "net_spin_moment_mu_B": 1, "new_bonds_angstrom": {"Si87–C209": 1.93, "Ge103–C209": 2.03, "Si104–C209": 1.86, "C209–H210": 1.11}}], "r²SCAN": [{"eV_higher": 0.18, "net_spin_moment_mu_B": 1, "new_bonds_angstrom": {"Si87–C209": 1.94, "Ge103–C209": 2.04, "Si104–C209": 1.86, "C209–H210": 1.11}}, {"eV_higher": 0.48, "net_spin_moment_mu_B": 1, "new_bonds_angstrom": {"Si87–C209": 1.93, "Ge88–C209": 2.06, "Si104–C209": 1.9, "C209–H210": 1.1}}, {"eV_higher": 0.85, "net_spin_moment_mu_B": 1, "new_bonds_angstrom": {"Ge88–C209": 2.06, "Ge103–C209": 2.03, "Si104–C209": 1.87, "C209–H210": 1.11}}, {"eV_higher": 0.88, "net_spin_moment_mu_B": 1, "new_bonds_angstrom": {"Si87–C209": 1.93, "Ge88–C209": 2.06, "Ge103–Si104": 2.39, "Si104–C209": 1.88, "C209–H210": 1.12}, "broken_bonds_angstrom": {"Si89–Si104": 3.62}}, {"eV_higher": 1.0, "net_spin_moment_mu_B": 1, "new_bonds_angstrom": {"Si87–C209": 1.94, "Ge88–C209": 2.08, "Si104–C209": 1.91, "C209–H210": 1.11}}]}, "charge −1": {"r²SCAN": [{"eV_higher": 0.2, "net_spin_moment_mu_B": 0, "new_bonds_angstrom": {"Si87–C209": 1.92, "Ge103–C209": 2.01, "Si104–C209": 1.84, "C209–H210": 1.12}}, {"eV_higher": 0.45, "net_spin_moment_mu_B": 0, "new_bonds_angstrom": {"Si87–C209": 1.83, "Ge88–H210": 1.52, "Si89–C209": 1.82, "Ge103–Si104": 2.47, "Si104–C209": 1.8}, "broken_bonds_angstrom": {"Si89–Si104": 3.01}}, {"eV_higher": 0.74, "net_spin_moment_mu_B": 0, "new_bonds_angstrom": {"Si87–C209": 1.91, "Ge88–C209": 2.04, "Si104–C209": 1.91, "C209–H210": 1.1}}, {"eV_higher": 0.87, "net_spin_moment_mu_B": 0, "new_bonds_angstrom": {"Si87–C209": 1.93, "Ge88–C209": 2.06, "Si104–C209": 1.92, "C209–H210": 1.11}}, {"eV_higher": 1.13, "net_spin_moment_mu_B": 0, "new_bonds_angstrom": {"Ge88–C209": 2.05, "Ge103–C209": 2.0, "Si104–C209": 1.86, "C209–H210": 1.12}}, {"eV_higher": 1.4, "net_spin_moment_mu_B": 0, "new_bonds_angstrom": {"Si87–C209": 1.97, "Ge88–C209": 2.14, "Si89–H210": 1.68, "Ge103–C209": 2.08, "Si104–C209": 1.91}}, {"eV_higher": 1.48, "net_spin_moment_mu_B": 0, "new_bonds_angstrom": {"Si87–C209": 1.99, "Si87–H210": 1.59, "Ge88–C209": 2.09, "Ge103–C209": 2.07, "Si104–C209": 1.91}}]}}, "charges_tried_and_not_held_with_the_passivant": {"r²SCAN": {"−3": "an electron lay in the stack's own empty states, wholly or in part"}}, "run_times": ["r²SCAN relaxation in our DFT code, 27 runs (208 to 209 atoms): 57 to 753 s each on 16 vCPUs (AMD EPYC, AMD EPYC 9755, Intel Xeon).", "search of the defect's forms with the learned potential PET-MAD, 6 runs (208 to 209 atoms): 136 to 468 s each on 16 vCPUs (AMD EPYC, Intel Xeon).", "r²SCAN single point with a search for lower states in our DFT code, 4 runs (208 to 209 atoms): 113 to 232 s each on 16 vCPUs (AMD EPYC, AMD EPYC 9755, AMD EPYC 9R45).", "r²SCAN rough single points on the proposed forms in our DFT code, 15 runs (208 to 209 atoms): 68 to 283 s each on 16 vCPUs (AMD EPYC, AMD EPYC 9755, AMD EPYC 9R45, Intel Xeon, Intel Xeon 6975P-C).", "r²SCAN relaxation in our DFT code, 53 runs (208 to 209 atoms): 11 to 29 s each on one H100.", "relaxations with a learned potential, and not DFT, 15 runs (208 to 209 atoms): 5 to 16 s each on one shared H100.", "r²SCAN single point with a search for lower states in our DFT code, 5 runs (208 to 209 atoms): 12 to 22 s each on one H100.", "HSE06 relaxation in our DFT code, 5 runs (208 to 209 atoms): 292 to 1,694 s each on 16 vCPUs (AMD EPYC, AMD EPYC 9755, Intel Xeon).", "HSE06 single point with a search for lower states in our DFT code (208 atoms): 31 s on one H200.", "HSE06 relaxation in our DFT code, 8 runs (208 to 209 atoms): 15 to 26 s each on one H100.", "HSE06 single point with a search for lower states in our DFT code, 4 runs (208 to 209 atoms): 33 to 37 s each on one H100.", "HISS single point with a search for lower states in our DFT code, 5 runs (208 to 209 atoms): 48 to 64 s each on one H100.", "TASK single point with a search for lower states in our DFT code, 4 runs (208 to 209 atoms): 12 to 17 s each on one H100.", "TASK single point with a search for lower states in our DFT code (208 atoms): 99 s on 16 vCPUs (AMD EPYC).", "r²SCAN displacements of hydrogen in our DFT code (209 atoms): 1,325 s on 16 vCPUs (Intel Xeon 6975P-C).", "HSE06 single point with a search for lower states in our DFT code, 3 runs (209 atoms): 529 to 1,059 s each on 32 vCPUs (AMD EPYC, Intel Xeon)."]}